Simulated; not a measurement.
{"step": "CH3NC(CH3)(O)NCH3* → CH3NC(CH3)(O)NCH2* + H*", "face": "Co(0001)", "about": "Part of a network of reactions for the thermal atomic layer deposition of Co on itself. The slab was cut from the crystal at rev-vdW-DF2's lattice (a = 2.478, c = 4.003 Å), and is 6.0 Å thick, with its lowest 50% of atoms held. It's a magnet in rev-vdW-DF2, with up to 1.7 μB on an atom, and the learned potentials that proposed its structures take no spin. In rev-vdW-DF2's tests of this slab with Cl, CO and an adatom, a finer k-mesh than the energies' moved an energy of adsorption by up to 0.02 eV (1.2%), a wider cell (where the site was the same) by 0.01 eV (0.7%), and more held layers by 0.02 eV (0.9%), where the percentages are of those energies' mean size. r²SCAN+rVV10 makes the clean slab a stronger magnet than rev-vdW-DF2 does (1.80 μB an atom against 1.67), and can stand apart on it: counted from CH₄ and H₂, it puts a C atom 0.67 eV higher, against at most 0.13 on the pure metals without spin.", "method": "Plane-wave PAW DFT in our DFT code. rev-vdW-DF2 made the structures and vibrations, from starts that learned potentials proposed, and r²SCAN+rVV10, optB88-vdW and RPBE are single points on those structures. optB88-vdW is close kin to rev-vdW-DF2, so their agreement shows little, and RPBE has no dispersion, so it binds large fragments too weakly. A star marks what is adsorbed. Each fragment is alone in its cell on a clean face, where a film that grows is crowded and rough. Energies are electronic, with no zero-point energy unless they say so. The slab is Co64, with its lowest 32 atoms held, in a cell of 0.85 nm² by 22.5 Å, with a dipole correction. Its k-mesh is 2×2 shifted for structures and 3×3 shifted for energies, which are extrapolated from a Gaussian smearing of 0.2 eV. Each energy had a search for lower electronic states. rev-vdW-DF2's also tested for a magnet, and the other methods have spin only where it found one. Wavenumbers are with the slab held still, so by the reduced mass the stretch of a bond to one of its atoms is too low, by up to about half where that atom is much the lighter. Reactants and products are each at their lowest found, and apart, from runs that aren't among those timed here. Atoms count as bonded within 1.22 times the sum of their covalent radii plus 0.1 Å, and hollows of different stacking aren't told apart.", "search": "The learned potential PET-MAD began 18 scans and 40 guesses with the bonds half made, and refined the lowest, which it also tried at 24 other places. Another learned potential climbed from 32 copies of the lowest tops. DFT tried 2 of the lowest paths, and a lower one may exist. Moves between sites and conformers are taken to be faster than the step. One calculator jumped between all these structures, which is the likely cause of any warning on its trajectory's energy.", "known_errors": ["Against 15 barriers of small molecules on Ru, Rh, Ir and NiAl, derived from measurements (three are those of functionals that match molecular beams, one of them RPBE), the mean absolute error was 0.41 eV (46% of the mean size) in rev-vdW-DF2, 0.50 (55%) in r²SCAN+rVV10, 0.35 (39%) in optB88-vdW and 0.16 (18%) in RPBE. On average rev-vdW-DF2 put the 7 from the gas 0.56 eV (77%) too low, the 5 splittings on the surface 0.29 eV (31%) too low and the 3 recombinations 0.28 eV (22%) too high. In rev-vdW-DF2, 29 differences between them of over 0.2 eV (0.87 on average) were 58% off, and 86% had the right sign. So rev-vdW-DF2 missed our pass mark (0.2 eV and 25%, with differences under 50% off and 85% right in sign). RPBE met it. Trends between faces are barely tested. No measured case had a halogen, a precursor or a large ligand, or was on Mo or a silicide.", "A random 162 steps were searched again on PET-MAD alone, about three times as hard and from another seed. In rev-vdW-DF2 its top was over 0.1 eV lower (about 14% of a typical barrier) in 24, and that much higher in 11. Only 10 of the lower ones were converged saddles that lead to the products, and those were at most 0.5 eV lower.", "As a test of the program alone, VASP made r²SCAN+rVV10 single points on the same structures for 1099 steps of smaller fragments without spin. Its barriers differed from our DFT code's by a mean 0.004 eV (0.6% of their mean size), and by at most 0.03."], "outcome": "The top is a saddle that was converged on DFT's forces, with a negative curvature along its mode. DFT relaxations from its two sides gave the structures before and after it. Those could stop at 0.05 eV/Å, so either may be a shelf and no true minimum.", "top_above_the_reactants_eV": {"rev-vdW-DF2": 0.56, "r²SCAN+rVV10": 0.04, "optB88-vdW": 0.64, "RPBE": 0.7, "range": "0.66 eV, 136% of their mean size (0.60 eV without RPBE)"}, "reaction_energy_eV": {"rev-vdW-DF2": -0.15, "r²SCAN+rVV10": -0.3, "optB88-vdW": -0.02, "RPBE": 0.02, "range": "0.32 eV, 261% of their mean size (0.28 eV without RPBE)", "signs": "too near zero to tell"}, "rates": {"about": "By transition-state theory, at kT/h over the highest in free energy of the top and the two sides, with no tunnelling, diffusion or count of equivalent paths. Where two fragments meet, a constant is per site, and is to be multiplied by both coverages. The adsorbate's atoms vibrate harmonically on a rigid slab, with imaginary modes and those under 50 cm⁻¹ raised to that, which understates the entropy of what is loosely bound.", "°C": [200, 300, 400], "forward": {"rev-vdW-DF2_zero_point_change_to_the_top_eV": -0.16, "rev-vdW-DF2_prefactor_over_the_top_at_300_°C_per_s": "8.6e+12", "log10_rate_constant_per_s": {"rev-vdW-DF2": [8.7, 9.5, 10.1], "r²SCAN+rVV10": [13.0, 13.1, 13.1], "optB88-vdW": [7.8, 8.8, 9.4], "RPBE": [7.1, 8.2, 9.0], "range": [5.9, 4.9, 4.1], "range_without_RPBE": [5.2, 4.3, 3.7]}}, "backward": {"rev-vdW-DF2_zero_point_change_to_the_top_eV": 0.0, "rev-vdW-DF2_prefactor_over_the_top_at_300_°C_per_s": "1.6e+13", "log10_rate_constant_per_s": {"rev-vdW-DF2": [5.6, 7.0, 8.0], "r²SCAN+rVV10": [8.3, 9.3, 9.9], "optB88-vdW": [6.1, 7.4, 8.4], "RPBE": [5.9, 7.2, 8.2], "range": [2.7, 2.3, 1.9], "range_without_RPBE": [2.7, 2.3, 1.9]}}}, "in_rev-vdW-DF2": {"apart": {"CH3NC(CH3)(O)NCH3*": "N to 2 Co (×2); O to 1 Co", "CH3NC(CH3)(O)NCH2*": "C to 2 Co; H to 1 Co; N to 2 Co (×2); O to 1 Co", "H*": "H to 3 Co"}, "along_the_path": {"before": {"eV_against_the_top_on_the_structures_mesh": -0.36, "parting_C13–H14_Å": 1.1, "bonded": "N to 2 Co (×2); O to 3 Co"}, "top": {"eV_against_the_top_on_the_structures_mesh": 0.0, "parting_C13–H14_Å": 1.44, "bonded": "N to 2 Co (×2); C to 1 Co (×2); O to 3 Co; H to 1 Co"}, "after": {"eV_against_the_top_on_the_structures_mesh": -0.44, "parting_C13–H14_Å": 2.27, "bonded": "N to 2 Co (×2); C to 1 Co (×2); O to 3 Co; H to 3 Co"}}, "at_the_top": {"bonds_to_the_slab_Å": {"N5–Co(s)": [2.08, 2.1], "C6–Co(s)": [2.34], "O11–Co(s)": [2.01, 2.05, 2.07], "N12–Co(s)": [2.06, 2.07], "C13–Co(s)": [2.08], "H14–Co(s)": [1.6]}, "own_bonds_Å": {"C1–N5": 1.48, "N5–C6": 1.5, "C6–C7": 1.52, "C6–O11": 1.44, "C6–N12": 1.53, "N12–C13": 1.41}, "bader_charge_e": -1.44, "bader_charges_e": {"C1": 0.31, "N5": -1.0, "C6": 0.93, "C7": 0.04, "O11": -1.05, "N12": -1.0, "C13": 0.26}, "work_function_eV": {"clean": 5.21, "with_it": 3.92}, "d_band_centre_of_the_bonded_atoms_when_clean_eV": -1.39, "moment_of_the_cell_μB": {"clean": 106.89, "with_it": 106.74}, "largest_move_of_a_slab_atom_Å": 0.26, "wavenumbers_cm-1": "846i 104 128 149 187 197 224 235 269 304 320 341 361 416 449 492 516 569 588 692 714 779 928 1004 1043 1061 1070 1075 1106 1143 1149 1179 1347 1388 1410 1414 1421 1438 1442 1670 2888 2945 2954 2966 2977 3029 3041 3044", "structure_Å": "C1 0.00 0.00 2.82; H2 -0.86 0.12 3.50; H3 0.93 0.09 3.40; H4 -0.04 -1.02 2.41; N5 -0.04 0.95 1.68; C6 0.00 2.40 2.08; C7 0.23 2.68 3.56; H8 0.24 3.77 3.68; H9 -0.56 2.25 4.20; H10 1.20 2.28 3.87; O11 1.08 3.05 1.37; N12 -1.24 3.15 1.60; C13 -2.45 2.72 2.20; H14 -3.42 2.04 1.39; H15 -3.09 3.53 2.58; H16 -2.35 1.88 2.91; Co(s) -1.24 0.31 0.11; Co(s) 1.20 0.30 0.12; Co(s) -0.03 2.46 -0.27; Co(s) 1.21 4.64 0.09; Co(s) 2.48 2.42 0.08; Co(s) -2.52 2.45 0.14; Co(s) -1.29 4.62 0.14"}}, "run_times": ["a search for a fragment's poses with the learned potential PET-MAD (80 atoms): 1,577 s on 16 vCPUs (AMD EPYC).", "a search for a step's saddles with the learned potential PET-MAD (80 atoms): 2,303 s on 16 vCPUs (Intel Xeon).", "rev-vdW-DF2 search for a saddle and its ends in our DFT code, with the learned potential PET-MAD choosing the steps, 2 runs (80 atoms): 555 to 882 s each on 16 vCPUs (AMD EPYC).", "rev-vdW-DF2 relaxation of a slab in our DFT code (64 atoms): 82 s on 16 vCPUs (Intel Xeon).", "rev-vdW-DF2 single point on a slab in our DFT code, with a search for lower electronic states, 3 runs (64 to 80 atoms): 138 to 531 s each on 16 vCPUs (Intel Xeon).", "r²SCAN+rVV10 single point on a slab in our DFT code, with a search for lower electronic states, 2 runs (64 to 80 atoms): 241 to 304 s each on 16 vCPUs (AMD EPYC).", "optB88-vdW single point on a slab in our DFT code, with a search for lower electronic states, 2 runs (64 to 80 atoms): 277 to 302 s each on 16 vCPUs (Intel Xeon).", "RPBE single point on a slab in our DFT code, with a search for lower electronic states, 2 runs (64 to 80 atoms): 124 to 131 s each on 16 vCPUs (AMD EPYC).", "searches for saddles and their ends with a learned potential, and not DFT (80 atoms): 17 s on one shared H100.", "rev-vdW-DF2 force constants of an adsorbate by finite differences in our DFT code, 3 runs (80 atoms): 768 to 2,252 s each on 16 vCPUs (AMD EPYC, Intel Xeon)."]}